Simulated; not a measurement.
{"series": "Ions by the loss of X from PX, in the gas", "what_changes": "the ligand X", "about": "These values are gathered from the members' own records, and the series may have further members that aren't given here. A pair of members is compared in the methods that have both. The methods disagree on it if two put it in opposite orders, each by more than any stated margin, and it's otherwise too close to tell if one is within that margin. Signs are counted likewise. A percentage is null where the mean size is within the margin. Agreement between methods doesn't show that they're right.", "quantities": [{"quantity": "the threshold at 0 K of dissociative attachment, with the electron on what is lost, in eV", "methods_and_checks": ["A threshold is the least energy that an electron has to bring for the parts at rest, with no barrier or resonance calculated, and a negative one means that the step gives out energy. Single points in PySCF, in a triple-zeta basis with diffuse functions (quadruple zeta for CCSD(T)), on ωB97X-D3(BJ) structures, with a shared spin–orbit shift and, unless the value is vertical, zero-point energy. A member may never have been made. Each ion has the lowest form that any start reached. Other isomers weren't searched for, and may lie lower. Thresholds of attachment aren't checked against measurements."], "members": [{"member": "e⁻ + PH → P + H⁻ (X = H)", "ωB97M-V": 2.34, "PBE0-D3(BJ)": 2.47, "r²SCAN-D4": 2.43, "B2GP-PLYP-D3(BJ)": 2.48, "CCSD(T)": 2.26}, {"member": "e⁻ + PMe → P + CH3⁻ (X = Me)", "ωB97M-V": 2.74, "PBE0-D3(BJ)": 2.89, "r²SCAN-D4": 2.81, "B2GP-PLYP-D3(BJ)": 2.7, "CCSD(T)": 2.56}, {"member": "e⁻ + PEt → P + C2H5⁻ (X = Et)", "ωB97M-V": 2.89, "PBE0-D3(BJ)": 3.04, "r²SCAN-D4": 2.95, "B2GP-PLYP-D3(BJ)": 2.88, "CCSD(T)": 2.73}, {"member": "e⁻ + P(tBu) → P + tBu⁻ (X = tBu, tert-butyl)", "ωB97M-V": 2.57, "PBE0-D3(BJ)": 2.64, "r²SCAN-D4": 2.49, "B2GP-PLYP-D3(BJ)": 2.51, "CCSD(T)": 2.39}, {"member": "e⁻ + P(CF3) → P + CF3⁻ (X = CF3, trifluoromethyl)", "ωB97M-V": 0.89, "PBE0-D3(BJ)": 1.11, "r²SCAN-D4": 1.05, "B2GP-PLYP-D3(BJ)": 0.88, "CCSD(T)": 0.78}, {"member": "e⁻ + P(vinyl) → P + C2H3⁻ (X = vinyl, vinyl)", "note": "P(vinyl) has 1 further P–C contact at a bonding distance (1.87 Å).", "ωB97M-V": 3.06, "PBE0-D3(BJ)": 3.12, "r²SCAN-D4": 3.02, "B2GP-PLYP-D3(BJ)": 2.95, "CCSD(T)": 2.87}, {"member": "e⁻ + P(SiH3) → P + SiH3⁻ (X = SiH3, silyl)", "ωB97M-V": 1.27, "PBE0-D3(BJ)": 1.38, "r²SCAN-D4": 1.35, "B2GP-PLYP-D3(BJ)": 1.35, "CCSD(T)": 1.16}, {"member": "e⁻ + PCl → P + Cl⁻ (X = Cl)", "ωB97M-V": -0.15, "PBE0-D3(BJ)": -0.05, "r²SCAN-D4": -0.07, "B2GP-PLYP-D3(BJ)": -0.24, "CCSD(T)": -0.33}, {"member": "e⁻ + PBr → P + Br⁻ (X = Br)", "ωB97M-V": -0.48, "PBE0-D3(BJ)": -0.36, "r²SCAN-D4": -0.38, "B2GP-PLYP-D3(BJ)": -0.53, "CCSD(T)": -0.66}, {"member": "e⁻ + PI → P + I⁻ (X = I)", "ωB97M-V": -0.8, "PBE0-D3(BJ)": -0.63, "r²SCAN-D4": -0.66, "B2GP-PLYP-D3(BJ)": -0.79, "CCSD(T)": -0.93}, {"member": "e⁻ + P(NH2) → P + NH2⁻ (X = NH2, amido)", "note": "The methods disagree on the spin of P(NH2): the singlet is lower in ωB97M-V, by up to 0.10 eV. The relaxed P(NH2) is taken as the triplet in every method.", "ωB97M-V": 2.55, "PBE0-D3(BJ)": 2.65, "r²SCAN-D4": 2.58, "B2GP-PLYP-D3(BJ)": 2.43, "CCSD(T)": 2.27}, {"member": "e⁻ + P(NMe2) → P + NMe2⁻ (X = NMe2, dimethylamido)", "note": "In the reference determinant of CCSD(T), P(NMe2) is a mixture of spins (⟨S²⟩ is 0.63, against 0.00 for a pure singlet), which makes CCSD(T) less sure.", "ωB97M-V": 2.53, "PBE0-D3(BJ)": 2.41, "r²SCAN-D4": 2.27, "B2GP-PLYP-D3(BJ)": 2.32, "CCSD(T)": 2.26}, {"member": "e⁻ + P(OH) → P + OH⁻ (X = OH, hydroxo)", "ωB97M-V": 2.12, "PBE0-D3(BJ)": 2.18, "r²SCAN-D4": 2.15, "B2GP-PLYP-D3(BJ)": 1.96, "CCSD(T)": 1.85}, {"member": "e⁻ + P(OMe) → P + OCH3⁻ (X = OMe, methoxo)", "ωB97M-V": 1.85, "PBE0-D3(BJ)": 1.84, "r²SCAN-D4": 1.8, "B2GP-PLYP-D3(BJ)": 1.77, "CCSD(T)": 1.66}, {"member": "e⁻ + P(OEt) → P + OEt⁻ (X = OEt, ethoxo)", "ωB97M-V": 1.76, "PBE0-D3(BJ)": 1.75, "r²SCAN-D4": 1.69, "B2GP-PLYP-D3(BJ)": 1.67, "CCSD(T)": 1.55}, {"member": "e⁻ + P(SH) → P + SH⁻ (X = SH, sulfanyl)", "note": "The singlet of P(SH) lies too close to its triplet to be sure of its spin.", "ωB97M-V": 0.52, "PBE0-D3(BJ)": 0.67, "r²SCAN-D4": 0.64, "B2GP-PLYP-D3(BJ)": 0.48, "CCSD(T)": 0.34}], "agreement": {"margin": 0.05, "all methods": {"on_each_member's_sign": {"agree": 15, "disagree": 0, "too_close_to_tell": 1}, "on_each_pair's_order": {"agree": 114, "disagree": 2, "too_close_to_tell": 4}}, "PBE0-D3(BJ) against ωB97M-V": {"on_each_member's_sign": {"agree": 15, "disagree": 0, "too_close_to_tell": 1}, "on_each_pair's_order": {"agree": 116, "disagree": 1, "too_close_to_tell": 3}, "mean_difference": 0.0906, "mean_absolute_difference_as_percent_of_the_mean_size": 6.1, "mean_absolute_difference_in_changes_between_members_as_percent_of_their_mean_size": 6.4}, "r²SCAN-D4 against ωB97M-V": {"on_each_member's_sign": {"agree": 16, "disagree": 0}, "on_each_pair's_order": {"agree": 116, "disagree": 1, "too_close_to_tell": 3}, "mean_difference": 0.0288, "mean_absolute_difference_as_percent_of_the_mean_size": 5.1, "mean_absolute_difference_in_changes_between_members_as_percent_of_their_mean_size": 8.1}, "B2GP-PLYP-D3(BJ) against ωB97M-V": {"on_each_member's_sign": {"agree": 16, "disagree": 0}, "on_each_pair's_order": {"agree": 114, "disagree": 1, "too_close_to_tell": 5}, "mean_difference": -0.0525, "mean_absolute_difference_as_percent_of_the_mean_size": 4.6, "mean_absolute_difference_in_changes_between_members_as_percent_of_their_mean_size": 6.8}, "CCSD(T) against ωB97M-V": {"on_each_member's_sign": {"agree": 16, "disagree": 0}, "on_each_pair's_order": {"agree": 115, "disagree": 0, "too_close_to_tell": 5}, "mean_difference": -0.181, "mean_absolute_difference_as_percent_of_the_mean_size": 10.2, "mean_absolute_difference_in_changes_between_members_as_percent_of_their_mean_size": 4.5}}}, {"quantity": "the threshold at 0 K of dissociative ionisation, in eV", "methods_and_checks": ["A threshold is the least energy that an electron has to bring for the parts at rest, with no barrier or resonance calculated, and a negative one means that the step gives out energy. Single points in PySCF, in a triple-zeta basis with diffuse functions (quadruple zeta for CCSD(T)), on ωB97X-D3(BJ) structures, with a shared spin–orbit shift and, unless the value is vertical, zero-point energy. A member may never have been made. Each ion has the lowest form that any start reached. Other isomers weren't searched for, and may lie lower. The check that follows covers only the members that are marked as within it. On 16 measured thresholds of dissociative ionisation (of halomethanes, three hydrides and three carbonyls), ωB97M-V is off by a mean of 0.25 eV (2.1%), which passes the limit of 3% that was set beforehand, as do its trends."], "members": [{"member": "e⁻ + PH → P⁺ + H + 2 e⁻ (X = H)", "ωB97M-V": 13.35, "PBE0-D3(BJ)": 13.57, "r²SCAN-D4": 13.72, "B2GP-PLYP-D3(BJ)": 13.33, "CCSD(T)": 13.47}, {"member": "e⁻ + PMe → P⁺ + CH3 + 2 e⁻ (X = Me)", "ωB97M-V": 13.04, "PBE0-D3(BJ)": 13.33, "r²SCAN-D4": 13.29, "B2GP-PLYP-D3(BJ)": 13.0, "CCSD(T)": 13.1}, {"member": "e⁻ + PEt → P⁺ + C2H5 + 2 e⁻ (X = Et)", "ωB97M-V": 12.89, "PBE0-D3(BJ)": 13.17, "r²SCAN-D4": 13.13, "B2GP-PLYP-D3(BJ)": 12.88, "CCSD(T)": 13.0}, {"member": "e⁻ + P(tBu) → P⁺ + tBu + 2 e⁻ (X = tBu, tert-butyl)", "ωB97M-V": 12.68, "PBE0-D3(BJ)": 12.91, "r²SCAN-D4": 12.88, "B2GP-PLYP-D3(BJ)": 12.71, "CCSD(T)": 12.86}, {"member": "e⁻ + P(CF3) → P⁺ + CF3 + 2 e⁻ (X = CF3, trifluoromethyl)", "ωB97M-V": 12.98, "PBE0-D3(BJ)": 13.12, "r²SCAN-D4": 13.17, "B2GP-PLYP-D3(BJ)": 12.88, "CCSD(T)": 13.03}, {"member": "e⁻ + P(vinyl) → P⁺ + C2H3 + 2 e⁻ (X = vinyl, vinyl)", "note": "P(vinyl) has 1 further P–C contact at a bonding distance (1.87 Å).", "ωB97M-V": 14.02, "PBE0-D3(BJ)": 14.15, "r²SCAN-D4": 14.09, "B2GP-PLYP-D3(BJ)": 13.9, "CCSD(T)": 14.02}, {"member": "e⁻ + P(SiH3) → P⁺ + SiH3 + 2 e⁻ (X = SiH3, silyl)", "ωB97M-V": 12.97, "PBE0-D3(BJ)": 13.21, "r²SCAN-D4": 13.24, "B2GP-PLYP-D3(BJ)": 12.94, "CCSD(T)": 13.02}, {"member": "e⁻ + PCl → P⁺ + Cl + 2 e⁻ (X = Cl)", "ωB97M-V": 13.69, "PBE0-D3(BJ)": 13.99, "r²SCAN-D4": 14.12, "B2GP-PLYP-D3(BJ)": 13.62, "CCSD(T)": 13.68}, {"member": "e⁻ + PBr → P⁺ + Br + 2 e⁻ (X = Br)", "ωB97M-V": 13.0, "PBE0-D3(BJ)": 13.42, "r²SCAN-D4": 13.56, "B2GP-PLYP-D3(BJ)": 13.04, "CCSD(T)": 13.09}, {"member": "e⁻ + PI → P⁺ + I + 2 e⁻ (X = I)", "ωB97M-V": 12.38, "PBE0-D3(BJ)": 12.85, "r²SCAN-D4": 12.96, "B2GP-PLYP-D3(BJ)": 12.47, "CCSD(T)": 12.5}, {"member": "e⁻ + P(NH2) → P⁺ + NH2 + 2 e⁻ (X = NH2, amido)", "note": "The methods disagree on the spin of P(NH2): the singlet is lower in ωB97M-V, by up to 0.10 eV. The relaxed P(NH2) is taken as the triplet in every method.", "ωB97M-V": 13.47, "PBE0-D3(BJ)": 13.71, "r²SCAN-D4": 13.73, "B2GP-PLYP-D3(BJ)": 13.42, "CCSD(T)": 13.48}, {"member": "e⁻ + P(NMe2) → P⁺ + NMe2 + 2 e⁻ (X = NMe2, dimethylamido)", "note": "In the reference determinant of CCSD(T), P(NMe2) is a mixture of spins (⟨S²⟩ is 0.63, against 0.00 for a pure singlet), which makes CCSD(T) less sure.", "ωB97M-V": 13.25, "PBE0-D3(BJ)": 13.32, "r²SCAN-D4": 13.28, "B2GP-PLYP-D3(BJ)": 13.13, "CCSD(T)": 13.26}, {"member": "e⁻ + P(OH) → P⁺ + OH + 2 e⁻ (X = OH, hydroxo)", "ωB97M-V": 14.07, "PBE0-D3(BJ)": 14.28, "r²SCAN-D4": 14.38, "B2GP-PLYP-D3(BJ)": 14.05, "CCSD(T)": 14.12}, {"member": "e⁻ + P(OMe) → P⁺ + OCH3 + 2 e⁻ (X = OMe, methoxo)", "ωB97M-V": 13.56, "PBE0-D3(BJ)": 13.73, "r²SCAN-D4": 13.81, "B2GP-PLYP-D3(BJ)": 13.62, "CCSD(T)": 13.68}, {"member": "e⁻ + P(OEt) → P⁺ + OEt + 2 e⁻ (X = OEt, ethoxo)", "note": "OEt keeps 1 imaginary mode, of up to 64i cm⁻¹, which pushing the atoms that way didn't remove.", "ωB97M-V": 13.56, "PBE0-D3(BJ)": 13.73, "r²SCAN-D4": 13.8, "B2GP-PLYP-D3(BJ)": 13.63, "CCSD(T)": 13.69}, {"member": "e⁻ + P(SH) → P⁺ + SH + 2 e⁻ (X = SH, sulfanyl)", "note": "The singlet of P(SH) lies too close to its triplet to be sure of its spin.", "ωB97M-V": 13.04, "PBE0-D3(BJ)": 13.38, "r²SCAN-D4": 13.47, "B2GP-PLYP-D3(BJ)": 13.0, "CCSD(T)": 13.08}], "agreement": {"margin": 0.05, "all methods": {"on_each_member's_sign": {"agree": 16, "disagree": 0}, "on_each_pair's_order": {"agree": 97, "disagree": 3, "too_close_to_tell": 20}}, "PBE0-D3(BJ) against ωB97M-V": {"on_each_member's_sign": {"agree": 16, "disagree": 0}, "on_each_pair's_order": {"agree": 105, "disagree": 2, "too_close_to_tell": 13}, "mean_difference": 0.245, "mean_absolute_difference_as_percent_of_the_mean_size": 1.8, "mean_absolute_difference_in_changes_between_members_as_percent_of_their_mean_size": 22.3}, "r²SCAN-D4 against ωB97M-V": {"on_each_member's_sign": {"agree": 16, "disagree": 0}, "on_each_pair's_order": {"agree": 103, "disagree": 3, "too_close_to_tell": 14}, "mean_difference": 0.293, "mean_absolute_difference_as_percent_of_the_mean_size": 2.2, "mean_absolute_difference_in_changes_between_members_as_percent_of_their_mean_size": 32.1}, "B2GP-PLYP-D3(BJ) against ωB97M-V": {"on_each_member's_sign": {"agree": 16, "disagree": 0}, "on_each_pair's_order": {"agree": 109, "disagree": 0, "too_close_to_tell": 11}, "mean_difference": -0.0206, "mean_absolute_difference_as_percent_of_the_mean_size": 0.4, "mean_absolute_difference_in_changes_between_members_as_percent_of_their_mean_size": 14.2}, "CCSD(T) against ωB97M-V": {"on_each_member's_sign": {"agree": 16, "disagree": 0}, "on_each_pair's_order": {"agree": 106, "disagree": 0, "too_close_to_tell": 14}, "mean_difference": 0.0706, "mean_absolute_difference_as_percent_of_the_mean_size": 0.5, "mean_absolute_difference_in_changes_between_members_as_percent_of_their_mean_size": 12.0}}}, {"quantity": "the threshold at 0 K of dissociative attachment, with the electron on what remains, in eV", "methods_and_checks": ["A threshold is the least energy that an electron has to bring for the parts at rest, with no barrier or resonance calculated, and a negative one means that the step gives out energy. Single points in PySCF, in a triple-zeta basis with diffuse functions (quadruple zeta for CCSD(T)), on ωB97X-D3(BJ) structures, with a shared spin–orbit shift and, unless the value is vertical, zero-point energy. A member may never have been made. Each ion has the lowest form that any start reached. Other isomers weren't searched for, and may lie lower. Thresholds of attachment aren't checked against measurements."], "members": [{"member": "e⁻ + PH → P⁻ + H (X = H)", "ωB97M-V": 2.32, "PBE0-D3(BJ)": 2.29, "r²SCAN-D4": 2.34, "B2GP-PLYP-D3(BJ)": 2.33, "CCSD(T)": 2.31}, {"member": "e⁻ + PMe → P⁻ + CH3 (X = Me)", "ωB97M-V": 2.01, "PBE0-D3(BJ)": 2.05, "r²SCAN-D4": 1.91, "B2GP-PLYP-D3(BJ)": 1.99, "CCSD(T)": 1.93}, {"member": "e⁻ + PEt → P⁻ + C2H5 (X = Et)", "ωB97M-V": 1.86, "PBE0-D3(BJ)": 1.89, "r²SCAN-D4": 1.75, "B2GP-PLYP-D3(BJ)": 1.88, "CCSD(T)": 1.83}, {"member": "e⁻ + P(tBu) → P⁻ + tBu (X = tBu, tert-butyl)", "ωB97M-V": 1.65, "PBE0-D3(BJ)": 1.63, "r²SCAN-D4": 1.49, "B2GP-PLYP-D3(BJ)": 1.71, "CCSD(T)": 1.69}, {"member": "e⁻ + P(CF3) → P⁻ + CF3 (X = CF3, trifluoromethyl)", "ωB97M-V": 1.94, "PBE0-D3(BJ)": 1.84, "r²SCAN-D4": 1.79, "B2GP-PLYP-D3(BJ)": 1.87, "CCSD(T)": 1.87}, {"member": "e⁻ + P(vinyl) → P⁻ + C2H3 (X = vinyl, vinyl)", "note": "P(vinyl) has 1 further P–C contact at a bonding distance (1.87 Å).", "ωB97M-V": 2.98, "PBE0-D3(BJ)": 2.87, "r²SCAN-D4": 2.71, "B2GP-PLYP-D3(BJ)": 2.89, "CCSD(T)": 2.86}, {"member": "e⁻ + P(SiH3) → P⁻ + SiH3 (X = SiH3, silyl)", "ωB97M-V": 1.94, "PBE0-D3(BJ)": 1.93, "r²SCAN-D4": 1.85, "B2GP-PLYP-D3(BJ)": 1.93, "CCSD(T)": 1.86}, {"member": "e⁻ + PCl → P⁻ + Cl (X = Cl)", "ωB97M-V": 2.65, "PBE0-D3(BJ)": 2.71, "r²SCAN-D4": 2.74, "B2GP-PLYP-D3(BJ)": 2.61, "CCSD(T)": 2.51}, {"member": "e⁻ + PBr → P⁻ + Br (X = Br)", "ωB97M-V": 1.97, "PBE0-D3(BJ)": 2.14, "r²SCAN-D4": 2.18, "B2GP-PLYP-D3(BJ)": 2.04, "CCSD(T)": 1.92}, {"member": "e⁻ + PI → P⁻ + I (X = I)", "ωB97M-V": 1.35, "PBE0-D3(BJ)": 1.57, "r²SCAN-D4": 1.57, "B2GP-PLYP-D3(BJ)": 1.46, "CCSD(T)": 1.33}, {"member": "e⁻ + P(NH2) → P⁻ + NH2 (X = NH2, amido)", "note": "The methods disagree on the spin of P(NH2): the singlet is lower in ωB97M-V, by up to 0.10 eV. The relaxed P(NH2) is taken as the triplet in every method.", "ωB97M-V": 2.44, "PBE0-D3(BJ)": 2.42, "r²SCAN-D4": 2.34, "B2GP-PLYP-D3(BJ)": 2.41, "CCSD(T)": 2.31}, {"member": "e⁻ + P(NMe2) → P⁻ + NMe2 (X = NMe2, dimethylamido)", "note": "In the reference determinant of CCSD(T), P(NMe2) is a mixture of spins (⟨S²⟩ is 0.63, against 0.00 for a pure singlet), which makes CCSD(T) less sure.", "ωB97M-V": 2.22, "PBE0-D3(BJ)": 2.04, "r²SCAN-D4": 1.9, "B2GP-PLYP-D3(BJ)": 2.12, "CCSD(T)": 2.09}, {"member": "e⁻ + P(OH) → P⁻ + OH (X = OH, hydroxo)", "ωB97M-V": 3.04, "PBE0-D3(BJ)": 2.99, "r²SCAN-D4": 3.0, "B2GP-PLYP-D3(BJ)": 3.04, "CCSD(T)": 2.95}, {"member": "e⁻ + P(OMe) → P⁻ + OCH3 (X = OMe, methoxo)", "ωB97M-V": 2.53, "PBE0-D3(BJ)": 2.45, "r²SCAN-D4": 2.42, "B2GP-PLYP-D3(BJ)": 2.61, "CCSD(T)": 2.52}, {"member": "e⁻ + P(OEt) → P⁻ + OEt (X = OEt, ethoxo)", "note": "OEt keeps 1 imaginary mode, of up to 64i cm⁻¹, which pushing the atoms that way didn't remove.", "ωB97M-V": 2.52, "PBE0-D3(BJ)": 2.45, "r²SCAN-D4": 2.42, "B2GP-PLYP-D3(BJ)": 2.62, "CCSD(T)": 2.53}, {"member": "e⁻ + P(SH) → P⁻ + SH (X = SH, sulfanyl)", "note": "The singlet of P(SH) lies too close to its triplet to be sure of its spin.", "ωB97M-V": 2.01, "PBE0-D3(BJ)": 2.1, "r²SCAN-D4": 2.08, "B2GP-PLYP-D3(BJ)": 2.0, "CCSD(T)": 1.91}], "agreement": {"margin": 0.05, "all methods": {"on_each_member's_sign": {"agree": 16, "disagree": 0}, "on_each_pair's_order": {"agree": 98, "disagree": 3, "too_close_to_tell": 19}}, "PBE0-D3(BJ) against ωB97M-V": {"on_each_member's_sign": {"agree": 16, "disagree": 0}, "on_each_pair's_order": {"agree": 106, "disagree": 2, "too_close_to_tell": 12}, "mean_difference": -0.00375, "mean_absolute_difference_as_percent_of_the_mean_size": 3.6, "mean_absolute_difference_in_changes_between_members_as_percent_of_their_mean_size": 22.2}, "r²SCAN-D4 against ωB97M-V": {"on_each_member's_sign": {"agree": 16, "disagree": 0}, "on_each_pair's_order": {"agree": 105, "disagree": 3, "too_close_to_tell": 12}, "mean_difference": -0.0587, "mean_absolute_difference_as_percent_of_the_mean_size": 6.1, "mean_absolute_difference_in_changes_between_members_as_percent_of_their_mean_size": 31.7}, "B2GP-PLYP-D3(BJ) against ωB97M-V": {"on_each_member's_sign": {"agree": 16, "disagree": 0}, "on_each_pair's_order": {"agree": 109, "disagree": 0, "too_close_to_tell": 11}, "mean_difference": 0.005, "mean_absolute_difference_as_percent_of_the_mean_size": 2.3, "mean_absolute_difference_in_changes_between_members_as_percent_of_their_mean_size": 14.3}, "CCSD(T) against ωB97M-V": {"on_each_member's_sign": {"agree": 16, "disagree": 0}, "on_each_pair's_order": {"agree": 106, "disagree": 0, "too_close_to_tell": 14}, "mean_difference": -0.0631, "mean_absolute_difference_as_percent_of_the_mean_size": 3.1, "mean_absolute_difference_in_changes_between_members_as_percent_of_their_mean_size": 12.1}}}]}